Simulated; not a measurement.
{"formula": "P4ON6", "space_group": "Pc", "property": "refractive index and optical absorption", "method": {"name": "r²SCAN by independent particles, moved to HSE06's gap, without excitons, local fields, phonons or spin–orbit coupling", "program": "dft", "known_error": "In our tests on 54 crystals with direct gaps over 1.2 eV, it missed the refractive index measured below the gap by 3% on average, while Abbe numbers were about a quarter too high, and absorption near the edge was often only half the measured."}, "notes": ["Coordinates of k are in the reciprocal axes of the conventional cell.", "The remaining notes are on the crystal's structure and ground state.", "The gap in r²SCAN is typically 20 to 30% too narrow, by our tests."], "caution": "The crystal's structure or ground state is in some doubt; see the notes after the results.", "structure": {"cell": {"a": 15.26, "b": 6.076, "c": 9.656, "beta": 107.78}, "sites": [["P", "2a", 0, 0.0374, 0], ["P", "2a", 0.0564, 0.2589, 0.3012], ["P", "2a", 0.1808, 0.2376, 0.178], ["P", "2a", 0.2388, 0.4491, 0.4811], ["P", "2a", 0.3276, 0.0538, 0.6676], ["P", "2a", 0.3896, 0.2476, 0.9713], ["P", "2a", 0.513, 0.2455, 0.8505], ["P", "2a", 0.5687, 0.4574, 0.1512], ["P", "2a", 0.6606, 0.0473, 0.3362], ["P", "2a", 0.7216, 0.2515, 0.6378], ["P", "2a", 0.8461, 0.2542, 0.5119], ["P", "2a", 0.9074, 0.4472, 0.8154], ["O", "2a", 0.3081, 0.4158, 0.9093], ["O", "2a", 0.5995, 0.2422, 0.2463], ["O", "2a", 0.9655, 0.2432, 0.8964], ["N", "2a", 0.0631, 0.1017, 0.4323], ["N", "2a", 0.0716, 0.1433, 0.1504], ["N", "2a", 0.1629, 0.3677, 0.3241], ["N", "2a", 0.1837, 0.3911, 0.0499], ["N", "2a", 0.2536, 0.0526, 0.2316], ["N", "2a", 0.2971, 0.2619, 0.5697], ["N", "2a", 0.3849, 0.1151, 0.1027], ["N", "2a", 0.4072, 0.1352, 0.8244], ["N", "2a", 0.4934, 0.3657, 0.998], ["N", "2a", 0.5082, 0.4035, 0.7223], ["N", "2a", 0.5957, 0.0833, 0.9056], ["N", "2a", 0.6512, 0.4456, 0.6079], ["N", "2a", 0.7169, 0.0612, 0.7438], ["N", "2a", 0.7359, 0.1641, 0.478], ["N", "2a", 0.831, 0.3402, 0.6707], ["N", "2a", 0.8508, 0.4488, 0.4089], ["N", "2a", 0.917, 0.0621, 0.5415], ["N", "2a", 0.9731, 0.4199, 0.2498]], "relaxed_in": "r²SCAN", "starting_structure": "a calculated one from the Alexandria database"}, "values": {"refractive_index_at_long_wavelengths": 1.82, "electronic_permittivity": 3.32, "refractive_index_at_589_nm": 1.85, "refractive_index_at_589_nm_by_polarisation": {"at 51° from c": 1.81, "along b": 1.83, "at 33° from a": 1.9}, "birefringence_at_long_wavelengths": 0.092, "birefringence_at_589_nm": 0.097, "abbe_number": 47, "onset_of_direct_absorption_at_1_per_μm_eV": 6.14, "onset_above_band_gap_eV": 0.24, "onset_of_direct_absorption_at_10_per_μm_eV": 6.41, "direct_absorption_at_589_nm_per_μm": 0, "efficiency_of_an_ideal_solar_cell_0.5_μm_thick_by_direct_absorption_percent": 0.0}, "ground_state": {"method": "r²SCAN", "program": "dft", "energy_above_hull_meV_per_atom": 11, "magnetic_order": "none"}, "notes_on_the_results": {"notes": ["Every transition is moved up by 0.91 eV, which makes the least direct gap 6.04 eV, as in HSE06. The band gap in HSE06 is 5.89 eV, and without phonons nothing is absorbed between the two.", "The transition across r²SCAN's least direct gap, at a point near k = (0.62, 0.34, −0.29), is weak: its Kane energy 2|p|²/m is 0.13 eV, as a mean over polarisations. The first transition at that point whose mean Kane energy is 1 eV or more lies 0.52 eV higher.", "Some polarisation reaches 1 per μm at 6.09 eV, and at 6.19 eV all of them do, a spread of 0.10 eV. The first polarisation lies along b and the last at 21° from c, 90° apart.", "Up to 13 eV, the mean ε₂, smoothed by 0.1 eV, has a peak of 3.8 at 9.9 eV.", "The onsets share the error of HSE06's gap. In our tests on crystals other than halides to which it gave 4 to 6 eV, HSE06 missed 14 measured band gaps by 0.4 eV on average, nearly always too narrow, and 28 edges of absorption by as much, either way.", "The remaining notes are on the crystal's structure and ground state.", "The crystal lies 11 meV per atom above another structure of this formula, one from the Materials Project in space group Pnnm."]}, "run_times": {"this_property": ["HSE06 single point with band energies (66 atoms, 9 k-points, bands at 10 k-points): 2.1 min on 32 vCPUs (Intel Xeon).", "r²SCAN single point with independent-particle optics (66 atoms, 18 k-points, 355 bands, k·p interpolation between the k-points): 2.3 min on 16 vCPUs (Intel Xeon).", "r²SCAN single point with independent-particle optics (66 atoms, 18 k-points, 1 k-point for the optics, 119 empty bands): 46 s on 16 vCPUs (AMD EPYC).", "Together these used 1.9 vCPU-hours."]}}